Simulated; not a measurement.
{"formula": "InAl4Sb5", "space_group": "Imm2", "property": "surface energy and band edges", "of": {"face": "(0 3 1)", "terminations": ["half a plane of Sb, with In at 0.28 Å beneath it as cut", "half a plane of Sb, with Al at 0.64 Å beneath it as cut"]}, "method": {"name": "r²SCAN+rVV10 on a slab", "program": "dft"}, "notes": ["The cut leaves half of one plane on each side, and a face that ends in a whole plane can have very different values.", "The cut breaks 5.5 Al–Sb (2.66 to 2.68 Å) and 3.9 In–Sb (2.79 to 2.82 Å) bonds per nm², for the two new faces together.", "The slab's two sides differ, so its energy and stress are their means, and any pair of numbers is in the order of the terminations.", "The slab is bare and stoichiometric. A learned potential (PET-OMat) chose its cut.", "The values leave out spin–orbit coupling.", "The remaining notes are on the crystal's structure and ground state.", "The gap in r²SCAN+rVV10 is typically 20 to 30% too narrow, by our tests.", "With spin–orbit coupling a gap in r²SCAN+rVV10 is usually too narrow, so it needn't be nearer the real one than the gap without."], "caution": "Some of these results are doubtful; see the notes after them.", "values": {"mean_surface_energy_J_per_m2": null, "ionisation_energy_eV": null, "electron_affinity_eV": null}, "structure": {"cell": {"a": 4.401, "b": 22.021, "c": 6.23}, "sites": [["In", "2a", 0, 0, 0], ["Al", "4d", 0, 0.2021, 0.0005], ["Al", "4d", 0, 0.3975, 0.9989], ["Sb", "2b", 0, 0.5, 0.2244], ["Sb", "4d", 0, 0.1053, 0.2564], ["Sb", "4d", 0, 0.3, 0.2548]], "relaxed_in": "r²SCAN+rVV10", "starting_structure": "a calculated one, made by putting other elements into a structure from the Materials Project or the Crystallography Open Database and relaxing it with the learned potential PET-OMat", "slab": {"atoms": 100, "thickness_A": 23.8, "surface_cell": {"a": 8.8, "b": 14.61, "gamma": 81.3}}}, "ground_state": {"method": "r²SCAN+rVV10", "program": "dft", "energy_above_hull_meV_per_atom": 3, "magnetic_order": "none"}, "notes_on_the_results": {"notes": ["As cut, the slab has an electric field inside, from a polar cut or from charge that passes between its sides, and it wasn't relaxed. Another termination of this face needn't have one. Such a field tilts a slab's levels, and makes its energy depend on its thickness. So its figures are unreliable, and none is given as a value."], "on_the_method": {"known_error": "None applies, since it gives no value."}}, "run_times": {"this_property": ["The learned potential PET-OMat, first guess at the structure, which DFT may not use (10 atoms): 9 s on 4 vCPUs (AMD EPYC).", "The learned potential PET-OMat, screening and relaxations of candidate slabs, 4 runs (at most 128 atoms): from 78 s (1 face) to 4.2 min (14 faces) on 16 vCPUs, summing to 9.2 min.", "r²SCAN+rVV10 single point, 29 runs: from 9 s (20 atoms, 36 k-points) to 7.1 min (100 atoms, 28 k-points, cell with vacuum) on 16 vCPUs (AMD EPYC), summing to 50 min.", "r²SCAN+rVV10 single point, 9 runs (10 atoms): from 12 s (48 k-points) to 32 s (140 k-points) on 4 vCPUs (AMD EPYC), summing to 2.7 min.", "r²SCAN+rVV10 relaxation in a fixed cell, 3 runs (10 atoms, 12 k-points, cell with vacuum, 4 steps): 18 to 20 s each on 4 vCPUs (AMD EPYC), summing to 57 s.", "r²SCAN+rVV10 relaxation in a fixed cell, 11 runs (cell with vacuum): from 18 s (20 atoms, 20 k-points, 4 steps) to 10 min (80 atoms, 20 k-points, 7 steps) on 16 vCPUs (AMD EPYC), summing to 23 min.", "r²SCAN+rVV10 single point with band energies, 5 runs (cell with vacuum): from 29 s (20 atoms, 35 k-points, bands at 26 k-points) to 7.0 min (80 atoms, 35 k-points, bands at 17 k-points) on 16 vCPUs (AMD EPYC), summing to 14 min.", "r²SCAN+rVV10 single point with band energies, 2 runs (10 atoms, bands at 1 k-point): 9 s (25 k-points) and 13 s (64 k-points) on 4 vCPUs (AMD EPYC).", "HSE06 single point with band energies (10 atoms, 64 k-points, bands at 3 k-points): 66 s on 16 vCPUs (AMD EPYC).", "HSE06 single point, 4 runs (cell with vacuum): from 77 s (10 atoms, 12 k-points) to 19 min (30 atoms, 8 k-points) on 16 vCPUs (AMD EPYC), summing to 24 min.", "HSE06 single point, 2 runs (60 atoms, cell with vacuum): 42 min (3 k-points) and 52 min (6 k-points) on 32 vCPUs (AMD EPYC).", "Together these used 83 vCPU-hours.", "These runs were for 8 cuts of its faces together."]}}